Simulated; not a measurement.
{"formula": "CsNaS", "space_group": "P4/nmm", "property": "effective masses", "method": {"name": "r²SCAN+rVV10 without spin–orbit coupling or phonons, as the bare bands' conductivity masses, averaged over each edge's carriers at 300 K", "program": "The DFT code and BoltzTraP2 26.3.1", "known_error": "In our tests against HSE06 with spin–orbit coupling, r²SCAN's mean masses were 8% off for the electrons of 12 semiconductors and 13% off for the holes of nine, which were mostly too light."}, "notes": ["A carrier's mass is the harmonic mean over directions.", "The distance to the next band is the least at one k-point, among the states within 0.1 eV of the edge.", "Spin–orbit coupling splits a degenerate valence top, and can make the holes' density-of-states mass lighter.", "The remaining notes are on the crystal's structure and ground state.", "The gap in r²SCAN+rVV10 is typically 20 to 30% too narrow, by our tests."], "caution": "The crystal's structure or ground state is in some doubt; see the notes after the results.", "structure": {"origin_choice": 2, "cell": {"a": 4.763, "c": 7.806}, "sites": [["Cs", "2c", 0.25, 0.25, 0.3523], ["Na", "2a", 0.75, 0.25, 0], ["S", "2c", 0.25, 0.25, 0.8078]], "relaxed_in": "r²SCAN+rVV10", "starting_structure": "a measured one from the Crystallography Open Database"}, "values": {"electron_mass_mₑ": 0.68, "electron_masses_by_direction_mₑ": {"in the ab plane": 0.48, "along c": 3.4}, "electron_density_of_states_mass_mₑ": 0.87, "effective_density_of_conduction_states_at_300_K_per_cm3": 2e+19, "conduction_bottom_at": "Γ", "distance_to_the_next_conduction_band_eV": 0.19, "hole_mass_mₑ": 2.1, "hole_masses_by_direction_mₑ": {"in the ab plane": 1.7, "along c": 3.6}, "hole_density_of_states_mass_mₑ": 3.3, "effective_density_of_valence_states_at_300_K_per_cm3": 1.5e+20, "valence_top_at": "Z", "distance_to_the_next_valence_band_eV": 0.0}, "ground_state": {"method": "r²SCAN+rVV10", "program": "dft", "energy_above_hull_meV_per_atom": 0, "magnetic_order": "none"}, "notes_on_the_results": {"notes": ["Two bands meet at the valence top.", "The remaining notes are on the crystal's structure and ground state.", "Learned potentials relaxed some other structures of this formula and put them higher, and DFT didn't calculate them, so one may still be lower."]}, "run_times": {"this_property": ["r²SCAN+rVV10 single point with band energies, 2 runs (6 atoms, 75 k-points): 6 s (bands at 40 k-points) and 8 s (bands at 141 k-points) on 4 vCPUs (AMD EPYC).", "r²SCAN+rVV10 single point with band energies, 4 runs (6 atoms, 75 k-points): from 5 s (bands at 178 k-points) to 6 s (bands at 320 k-points) on 16 vCPUs (AMD EPYC), summing to 22 s.", "BoltzTraP2, band interpolation and Boltzmann transport (6 atoms, 7 bands, 579 irreducible k-points): 14 s on 4 vCPUs (Intel Xeon).", "Together these used 7.7 vCPU-minutes."]}}